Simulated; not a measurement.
{"formula": "RbHgRuBr6", "space_group": "P312", "property": "effective masses", "method": {"name": "r²SCAN+rVV10 without spin–orbit coupling or phonons, as the bare bands' conductivity masses, averaged over each edge's carriers at 300 K", "program": "The DFT code and BoltzTraP2 26.3.1"}, "notes": ["A carrier's mass is the harmonic mean over directions.", "The distance to the next band is the least at one k-point, among the states within 0.1 eV of the edge.", "The masses are averaged over magnetic domains.", "Spin–orbit coupling on its heavy atoms can change the masses markedly.", "The moments are held in their order, which a real crystal may have lost at 300 K. Another order, even of nearly the same energy, can halve or double a heavy mass.", "The remaining notes are on the crystal's structure and ground state.", "Without a U, the gap in r²SCAN+rVV10 of a compound with moments on an open d shell can be several times too narrow.", "The magnetic orders were compared without spin–orbit coupling, which is strong on Ru, and can change which is lowest.", "r²SCAN+rVV10 can choose the wrong magnetic order, or give one to a crystal that really has none."], "caution": "Some of these results are doubtful; see the notes after them.", "values": {"electron_mass_mₑ": 4.1, "electron_masses_by_direction_mₑ": {"in the ab plane": 2.9, "along c": 22}, "electron_density_of_states_mass_mₑ": 3.7, "effective_density_of_conduction_states_at_300_K_per_cm3": 1.8e+20, "distance_to_the_next_conduction_band_of_its_spin_eV": 1.35, "hole_mass_mₑ": 7.6, "hole_masses_by_direction_mₑ": {"in the ab plane": 5.4, "along c": 36}, "hole_density_of_states_mass_mₑ": 8.2, "effective_density_of_valence_states_at_300_K_per_cm3": 5.8e+20, "distance_to_the_next_valence_band_of_its_spin_eV": 0.04}, "structure": {"cell": {"a": 6.952, "c": 7.371}, "sites": [["Rb", "1a", 0, 0, 0], ["Hg", "1d", "1/3", "2/3", 0.5], ["Ru", "1f", "2/3", "1/3", 0.5], ["Br", "6l", 0.3757, 0.0345, 0.3044]], "relaxed_in": "r²SCAN+rVV10", "starting_structure": "a calculated one from the Alexandria database"}, "ground_state": {"method": "r²SCAN+rVV10", "program": "dft", "energy_above_hull_meV_per_atom": 65, "magnetic_order": "antiferromagnetic"}, "notes_on_the_results": {"notes": ["The gap of these bands, 0.41 eV, is well under HSE06's, 1.73, so their edges may be other states than the real ones, or have other shapes.", "The magnetic cell is twice as large as the crystal's primitive cell. That folds the bands, so the next band can be the same one, brought from another wavevector."], "on_the_method": {"known_error": "We have no test on magnets or on bands as narrow as its electrons' and holes', whose masses depend strongly on the functional, and whose real carriers often hop as small polarons."}}, "run_times": {"this_property": ["r²SCAN+rVV10 single point with band energies, 5 runs (18 atoms, 192 k-points, spin-polarised): from 2.0 min (bands at 28 k-points) to 6.5 min (bands at 320 k-points) on 16 vCPUs (Intel Xeon), summing to 21 min.", "BoltzTraP2, band interpolation and Boltzmann transport (18 atoms, 10 bands, 233 irreducible k-points): 6 s on 4 vCPUs (AMD EPYC).", "Together these used 5.7 vCPU-hours."]}}